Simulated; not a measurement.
{"formula": "Y2PtSi3", "space_group": "P6/mmm", "property": "phonon spectrum", "method": {"name": "harmonic phonons by finite displacements in r²SCAN", "program": "The DFT code for the forces and phonopy 4.13 for the interpolation, with our own scripts for the force constants and sums", "known_error": "In our tests on crystals that r²SCAN makes metals without moments, the entropy at 298 K was typically 2% from the measured one and at worst 13% too low (13 crystals), the highest optical frequency at Γ, without any longitudinal shift, typically 4% and at worst 14% (14), and the zone's boundary wasn't tested."}, "notes": ["The force constants are from frozen waves at 6 distinct wavevectors, on a superlattice that is at least 16 Å across.", "The electrons are smeared by 0.15 eV, which weakens any anomaly that comes from the Fermi surface.", "The sums over the modes are given whether or not the crystal survives to each temperature, and leave out anharmonicity, thermal expansion and the electrons' part.", "The k-points can move a metal's low modes far: in our tests a denser mesh raised one by half in one metal, and made a large imaginary one real in another.", "An instability that the Fermi surface causes between the calculated wavevectors could be missed, as could a weak one to a uniform strain.", "The Debye temperature is that of a Debye spectrum with the same mean frequency, and can lie far from the usual one, which rests on the sound waves.", "The dispersion's lines are in the reciprocal axes of the conventional cell, and run from Γ up to the wave that doubles the primitive cell. A point with * is interpolated, which is least sure for the lowest branches, and can make a real mode imaginary.", "The values leave out spin–orbit coupling."], "caution": "The crystal's structure or ground state is in some doubt; see the notes after the results.", "values": {"has_imaginary_modes": false, "highest_frequency_cm-1": 493, "optical_frequencies_at_gamma_cm-1": [73, 98, 100, 100, 116, 116, 118, 126, 126, 128, 128, 140, 140, 142, 142, 155, 191, 191, 200, 200, 203, 249, 267, 267, 327, 327, 384, 443, 454, 454, 470, 470, 486], "frequencies_at_zone_boundary_cm-1": {"M": [60, 65, 74, 76, 95, 107, 112, 116, 117, 124, 124, 124, 129, 130, 132, 138, 140, 140, 140, 161, 182, 209, 221, 230, 230, 262, 264, 325, 328, 361, 434, 440, 450, 473, 484, 492], "A": [67, 87, 91, 91, 101, 101, 110, 110, 123, 123, 128, 130, 140, 140, 147, 153, 153, 176, 178, 200, 200, 210, 217, 226, 226, 258, 258, 326, 326, 381, 443, 450, 450, 470, 470, 478], "L": [70, 75, 99, 101, 106, 111, 112, 115, 119, 120, 125, 132, 136, 136, 150, 152, 156, 160, 169, 205, 210, 211, 215, 219, 222, 266, 275, 320, 326, 357, 429, 440, 450, 470, 484, 489]}, "dispersion_cm-1": {"(ζ, 0, 0)": {"ζ = 0": [0, 0, 0, 73, 98, 100, 100, 116, 116, 118, 126, 126, 128, 128, 140, 140, 142, 142, 155, 191, 191, 200, 200, 203, 249, 267, 267, 327, 327, 384, 443, 454, 454, 470, 470, 486], "ζ = 1/4*": [36, 41, 71, 71, 95, 97, 104, 116, 120, 122, 125, 125, 126, 129, 138, 140, 140, 141, 144, 176, 184, 207, 212, 213, 244, 265, 266, 326, 327, 373, 438, 446, 451, 472, 478, 489], "ζ = 1/2": [60, 65, 74, 76, 95, 107, 112, 116, 117, 124, 124, 124, 129, 130, 132, 138, 140, 140, 140, 161, 182, 209, 221, 230, 230, 262, 264, 325, 328, 361, 434, 440, 450, 473, 484, 492]}, "(ζ, ζ, 0)": {"ζ = 0": [0, 0, 0, 73, 98, 100, 100, 116, 116, 118, 126, 126, 128, 128, 140, 140, 142, 142, 155, 191, 191, 200, 200, 203, 249, 267, 267, 327, 327, 384, 443, 454, 454, 470, 470, 486], "ζ = 1/3*": [65, 65, 84, 84, 91, 101, 115, 115, 117, 122, 123, 124, 124, 135, 135, 136, 136, 139, 150, 167, 167, 223, 224, 224, 226, 262, 262, 326, 326, 359, 433, 443, 443, 480, 480, 493], "ζ = 1/2": [60, 65, 74, 76, 95, 107, 112, 116, 117, 124, 124, 124, 129, 130, 132, 138, 140, 140, 140, 161, 182, 209, 221, 230, 230, 262, 264, 325, 328, 361, 434, 440, 450, 473, 484, 492]}, "(0, 0, ζ)": {"ζ = 0": [0, 0, 0, 73, 98, 100, 100, 116, 116, 118, 126, 126, 128, 128, 140, 140, 142, 142, 155, 191, 191, 200, 200, 203, 249, 267, 267, 327, 327, 384, 443, 454, 454, 470, 470, 486], "ζ = 1/4": [59, 59, 72, 76, 101, 101, 117, 117, 122, 124, 129, 129, 129, 139, 139, 142, 142, 156, 166, 194, 194, 207, 215, 215, 231, 263, 263, 326, 326, 382, 445, 451, 451, 470, 470, 483], "ζ = 1/2": [67, 87, 91, 91, 101, 101, 110, 110, 123, 123, 128, 130, 140, 140, 147, 153, 153, 176, 178, 200, 200, 210, 217, 226, 226, 258, 258, 326, 326, 381, 443, 450, 450, 470, 470, 478]}}, "density_of_states": {"bin_width_cm-1": 25, "percent_of_modes": [0, 1, 6, 6, 18, 17, 6, 3, 11, 1, 6, 0, 2, 4, 2, 0, 0, 7, 4, 6]}, "mean_frequency_cm-1": 217, "mean_frequency_by_element_cm-1": {"Y": 136, "Pt": 109, "Si": 307}, "debye_temperature_of_the_mean_frequency_K": 416, "widest_gap_cm-1": 45, "branch_groups": [{"branches": 25, "range_cm-1": [0, 249], "kinetic_energy_percent": {"Y": 47, "Si": 30, "Pt": 22}}, {"branches": 2, "range_cm-1": [258, 275], "kinetic_energy_percent": {"Si": 88}}, {"branches": 2, "range_cm-1": [320, 328], "kinetic_energy_percent": {"Si": 92}}, {"branches": 1, "range_cm-1": [354, 384], "kinetic_energy_percent": {"Si": 95}}, {"branches": 3, "range_cm-1": [427, 454], "kinetic_energy_percent": {"Si": 98}}, {"branches": 3, "range_cm-1": [470, 493], "kinetic_energy_percent": {"Si": 100}}], "zero_point_energy_meV_per_atom": 40.4, "vibrational_free_energy_meV_per_atom": {"50 K": 40, "100 K": 37, "200 K": 21, "298 K": -5, "600 K": -126, "1000 K": -344}, "vibrational_entropy_J_per_K_mol_atoms": {"50 K": 2.6, "100 K": 9.3, "200 K": 21.1, "298 K": 29.5, "600 K": 45.9, "1000 K": 58.4}, "isochoric_heat_capacity_J_per_K_mol_atoms": {"50 K": 6.1, "100 K": 13.5, "200 K": 19.9, "298 K": 22.3, "600 K": 24.2, "1000 K": 24.7}, "isochoric_specific_heat_at_298_K_J_per_g_K": 0.293, "mean_on_site_force_constant_N_per_m": {"Y": 103, "Pt": 184, "Si": 182}, "rms_displacement_along_one_axis_at_298_K_Å": {"Y": 0.076, "Pt": 0.071, "Si": 0.078}, "rms_displacement_along_one_axis_at_0_K_Å": {"Y": 0.039, "Pt": 0.031, "Si": 0.049}, "rms_displacement_by_axis_at_298_K_Å": {"Y": {"c": 0.071, "perpendicular to c": 0.078}, "Pt": {"c": 0.086, "perpendicular to c": 0.062}, "Si": {"c": 0.098, "perpendicular to c": 0.065}}}, "structure": {"cell": {"a": 8.099, "c": 4.12}, "sites": [["Y", "1a", 0, 0, 0], ["Y", "3f", 0.5, 0, 0], ["Pt", "2d", "1/3", "2/3", 0.5], ["Si", "6m", 0.166, 0.332, 0.5]], "relaxed_in": "r²SCAN", "starting_structure": "a calculated one from the Materials Cloud three-dimensional crystals database, as copied in the data set Massive Atomic Diversity"}, "ground_state": {"method": "r²SCAN", "program": "dft", "energy_above_hull_meV_per_atom": 0, "magnetic_order": "none"}, "notes_on_the_results": {"notes": ["The zone's boundary is listed only where a wave doubles the cell. The softest mode there has 78% of its kinetic energy on Pt and 17% on Y, and moves the atoms mostly along c. Pt moves furthest.", "The remaining notes are on the crystal's structure and ground state.", "The crystal's relaxation began in space group P6_3/mmc with 24 atoms in the primitive cell, and ended within 0.03 Å of the higher symmetry of space group P6/mmm.", "Learned potentials relaxed some other structures of this formula and put them higher, and DFT didn't calculate them, so one may still be lower."]}, "run_times": {"this_property": ["r²SCAN single point (12 atoms, 432 k-points): 26 s on 4 vCPUs (AMD EPYC).", "r²SCAN single point, 32 runs: from 21 s (12 atoms, 432 k-points) to 2.1 min (48 atoms, 108 k-points) on 16 vCPUs (AMD EPYC), summing to 34 min.", "phonopy, phonon spectrum and thermal properties from given force constants (12 atoms): 2 s on 4 vCPUs (AMD EPYC).", "phonopy, phonon density of states from given force constants (12 atoms): 1 s on 4 vCPUs (AMD EPYC).", "phonopy, phonon dispersion from given force constants (12 atoms): 3 s on 4 vCPUs (AMD EPYC).", "Together these used 9.0 vCPU-hours."]}}